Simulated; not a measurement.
{"material": "amorphous SiO₂/largely crystalline HfO₂ with an oxide layer of 50% Li and 50% U", "family": "dipole layers between amorphous silica and largely crystalline hafnia", "design": {"dopant": "Li", "codopant": "U", "share": 50}, "added_cations_1e14_per_cm2": {"Li": 3.63, "U": 3.63}, "method": "Learned potentials made this structure. NEP89 quenched the two films, and PET-MAD relaxed them, and then, with every mass set to 25 u, melted the middle of the stack at 5000 K, held it at 3200 K for 4.5 ps, cooled it to 1400 K in 9 ps and then to 100 K, and relaxed it. r²SCAN at 500 eV (PAW, Γ point, dipole correction) then relaxed it for up to 12 steps, towards 0.12 eV/Å. Atoms tagged 0 stayed where the potentials put them, and those tagged 2 moved as one body. The undoped stacks' and crystalline oxides' values were calculated beforehand in the DFT code, with the same PAW files. A threshold shift is the vacuum step of a blank, which is the same stack with a layer of HfO₂, less this stack's.", "check_against_measurements": "This method missed its check: for six elements, differences between mean shifts were 0.32 V off, where 0.25 was allowed and predicting no change gives 0.44. That supports a large change's direction, and not its size. The other quantities are unchecked. No measured shift was compared for Li. No measured shift was compared for U.", "limits": "There is no silicon channel, gate metal or fixed charge, and the layer was put at the interface by hand. The potentials have no explicit long-range electrostatics. PET-MAD's energies favour large dipoles more than r²SCAN's do, so it probably exaggerates differences between layers. The slab's free faces can set its gap. The melt's height is fixed by an assumed volume for each oxide, which the added thickness mostly repeats.", "note": "This is one small glass. Its step scatters from glass to glass by 0.6 to 1.2 V, depending on the layer, so only the mean of many is a prediction. A state's shares are as the DFT code divides it among the atoms, and another division would give other shares.", "zero_of_the_shifts": "The blank only adds HfO₂ to HfO₂, which should shift nothing, yet its vacuum step lies 0.26 ± 0.05 V from that of the stack with no layer, for an unknown cause. So the zero of these shifts is unsure by about that much, and those from the blank were mostly more negative than the measured ones.", "threshold_shift_of_all_cells_V": {"mean": -0.603, "standard_error": 0.077, "cells": 122, "mean_from_the_stack_with_no_layer": -0.338}, "r2SCAN": {"vacuum_step_hafnia_less_silica_eV": -0.476, "slab_gap_eV": 2.033, "highest_filled_state_shares": {"Si": 0.0, "O": 0.77, "Hf": 0.01, "U": 0.21, "Li": 0.0}, "lowest_empty_state_shares": {"Si": 0.0, "O": 0.09, "Hf": 0.0, "U": 0.9, "Li": 0.0}, "threshold_shift_V": -1.499, "largest_force_left_eV_per_angstrom": 0.109, "dopants": {"Li": {"effective_coordination_number": 3.25, "oxygen_bond_angstrom": 1.974, "share_of_its_oxygens_on_Si": 0.55, "share_of_its_oxygens_on_Hf": 0.36}, "U": {"effective_coordination_number": 3.63, "oxygen_bond_angstrom": 1.958, "share_of_its_oxygens_on_Si": 0.25, "share_of_its_oxygens_on_Hf": 0.38}}, "Si_O_Si_bridges": 44, "oxygens_on_one_Si": 9, "O_O_bonds": 0}, "structure_from_the_learned_potentials": {"cell_angstrom": [10.5, 10.5, 29.0], "elements": "Si Si O O O Si O Si Si O O Si O O Si O O O O O O Si O O Si Si Si Si O O O Si O O O O Si O Si O O O O O Si O O O Si O O Si O Si O O Si O O O Si O Si O O O O O Si O Si O O O O Hf O Hf O Hf O O Hf O Hf Hf O O Hf O O O Hf O Hf O Hf O O O Hf O Hf O Hf Hf O Hf O O O O O O O O O O O O Hf O O O O Hf Hf O O Hf O O O Hf Hf Hf O Hf O O Hf O O O U U O O O O Li O Li O O O Li U O O O O O U O Li", "tags": "0110110001000111101101101011110110011101111111001001001110100000110001002121111122221222211212122111112211122121112121212212121212222122211122111111111111111111111111", "positions_angstrom": [[5.265, 9.789, 6.212], [7.546, 5.829, 9.317], [4.764, 5.396, 15.329], [4.364, 3.748, 6.617], [8.689, 5.329, 10.35], [2.013, 5.534, 12.276], [2.082, 4.79, 7.267], [4.171, 7.804, 8.225], [0.012, 1.104, 6.939], [3.32, 9.416, 11.859], [4.382, 6.175, 7.945], [0.307, 8.926, 5.947], [2.952, 1.602, 7.422], [9.838, 1.561, 13.315], [8.692, 9.109, 10.976], [9.352, 8.79, 16.393], [6.802, 5.446, 12.254], [5.263, 8.869, 7.589], [9.921, 3.274, 11.297], [7.453, 9.994, 10.544], [6.665, 4.502, 8.738], [3.882, 7.974, 11.358], [1.802, 2.927, 9.164], [0.81, 10.486, 6.05], [0.16, 0.234, 12.95], [8.231, 9.89, 6.184], [3.52, 0.428, 16.81], [6.784, 7.066, 12.136], [2.657, 4.031, 12.203], [1.536, 0.726, 12.256], [0.596, 0.721, 8.437], [6.711, 3.854, 12.346], [10.342, 4.125, 13.811], [3.448, 6.298, 5.576], [4.139, 8.991, 5.286], [8.226, 7.9, 12.0], [2.886, 0.423, 11.462], [6.756, 2.981, 10.896], [2.056, 1.378, 8.755], [2.933, 6.716, 11.6], [9.407, 8.36, 9.72], [6.867, 7.486, 13.862], [6.719, 6.946, 10.169], [5.23, 3.507, 12.915], [10.134, 4.625, 10.4], [3.891, 1.662, 11.756], [1.498, 8.148, 5.156], [10.365, 4.466, 8.744], [9.551, 3.085, 12.892], [6.758, 9.815, 5.526], [2.825, 8.132, 7.367], [5.818, 3.466, 9.633], [8.307, 6.558, 8.037], [2.994, 7.885, 5.759], [4.146, 8.17, 9.763], [2.748, 0.441, 9.843], [4.018, 3.288, 11.848], [8.932, 0.849, 6.576], [9.821, 9.841, 11.883], [9.318, 9.075, 5.258], [3.603, 5.219, 6.837], [0.397, 2.699, 6.828], [4.455, 2.186, 7.223], [5.073, 0.924, 6.386], [4.486, 3.966, 10.419], [0.737, 5.498, 11.231], [5.297, 2.321, 8.622], [10.45, 8.149, 7.366], [1.056, 3.74, 7.937], [5.298, 7.782, 12.08], [9.045, 8.014, 8.195], [8.076, 9.159, 7.617], [2.077, 5.744, 23.784], [1.831, 4.288, 16.241], [9.073, 5.744, 23.781], [9.037, 8.674, 18.467], [5.756, 8.531, 16.279], [3.793, 6.045, 19.656], [3.773, 7.421, 17.962], [7.299, 0.794, 19.689], [9.066, 2.934, 23.84], [2.072, 0.493, 23.79], [0.324, 1.785, 23.418], [0.328, 0.532, 21.834], [9.011, 3.378, 18.414], [9.08, 9.623, 22.321], [9.078, 0.495, 23.792], [0.323, 3.258, 22.032], [3.825, 7.034, 23.416], [9.04, 1.923, 19.919], [10.197, 7.083, 13.902], [5.575, 8.184, 23.843], [7.368, 6.081, 19.729], [5.57, 0.493, 23.777], [1.948, 8.639, 18.369], [7.333, 0.526, 21.834], [2.076, 4.371, 22.313], [9.067, 4.647, 20.145], [0.298, 7.523, 18.269], [2.144, 1.974, 19.898], [5.684, 3.518, 18.515], [5.56, 9.885, 20.183], [9.07, 4.369, 22.314], [7.311, 5.78, 21.834], [0.303, 6.099, 19.75], [3.782, 0.782, 19.772], [0.327, 2.267, 18.188], [5.568, 4.373, 22.317], [2.077, 2.936, 23.841], [5.521, 7.141, 19.885], [2.075, 8.186, 23.842], [3.384, 1.871, 17.627], [2.148, 9.865, 20.053], [5.415, 1.967, 19.792], [7.33, 8.504, 22.031], [4.138, 10.07, 18.115], [5.57, 5.742, 23.795], [9.037, 9.923, 20.183], [3.813, 0.524, 21.829], [3.699, 8.127, 14.613], [5.576, 9.615, 22.313], [5.568, 2.934, 23.841], [2.122, 7.179, 19.906], [3.826, 8.5, 22.024], [7.801, 9.797, 14.586], [3.82, 1.784, 23.41], [1.976, 3.446, 18.348], [3.822, 3.248, 22.016], [5.584, 4.629, 20.177], [7.324, 7.033, 23.418], [0.328, 8.504, 22.021], [0.33, 5.781, 21.829], [7.318, 3.254, 22.022], [0.299, 0.872, 19.72], [0.328, 7.037, 23.412], [2.077, 9.622, 22.315], [3.829, 5.777, 21.832], [5.691, 8.593, 18.433], [4.484, 0.433, 15.55], [7.302, 9.945, 18.239], [7.321, 1.787, 23.412], [9.08, 8.184, 23.844], [2.058, 4.638, 20.076], [3.888, 4.556, 18.164], [5.562, 9.274, 14.535], [8.971, 8.309, 14.448], [1.705, 7.175, 16.171], [0.245, 10.014, 18.276], [7.279, 4.717, 18.228], [7.94, 3.239, 13.153], [6.454, 8.922, 9.398], [0.36, 9.845, 14.274], [6.65, 0.774, 11.599], [5.669, 10.346, 13.048], [9.074, 7.198, 20.017], [8.971, 6.115, 15.876], [0.22, 10.313, 16.309], [10.482, 5.048, 15.764], [2.185, 10.018, 16.598], [2.014, 5.859, 13.86], [7.271, 2.226, 18.144], [0.253, 4.82, 18.174], [9.351, 3.526, 16.393], [3.273, 6.308, 15.666], [7.37, 7.447, 18.206], [2.004, 9.032, 14.896]]}, "structure_after_r2SCAN": {"cell_angstrom": [10.5, 10.5, 29.0], "elements": "Si Si O O O Si O Si Si O O Si O O Si O O O O O O Si O O Si Si Si Si O O O Si O O O O Si O Si O O O O O Si O O O Si O O Si O Si O O Si O O O Si O Si O O O O O Si O Si O O O O Hf O Hf O Hf O O Hf O Hf Hf O O Hf O O O Hf O Hf O Hf O O O Hf O Hf O Hf Hf O Hf O O O O O O O O O O O O Hf O O O O Hf Hf O O Hf O O O Hf Hf Hf O Hf O O Hf O O O U U O O O O Li O Li O O O Li U O O O O O U O Li", "tags": "0110110001000111101101101011110110011101111111001001001110100000110001002121111122221222211212122111112211122121112121212212121212222122211122111111111111111111111111", "positions_angstrom": [[5.265, 9.789, 6.212], [7.524, 5.835, 9.297], [4.727, 5.409, 15.162], [4.364, 3.748, 6.617], [8.657, 5.35, 10.341], [1.967, 5.515, 12.209], [2.082, 4.79, 7.267], [4.171, 7.804, 8.225], [0.012, 1.104, 6.939], [3.211, 9.385, 11.851], [4.382, 6.175, 7.945], [0.307, 8.926, 5.947], [2.952, 1.602, 7.422], [9.759, 1.555, 13.267], [8.622, 9.089, 10.929], [9.221, 8.818, 16.218], [6.677, 5.402, 12.126], [5.263, 8.869, 7.589], [9.833, 3.236, 11.222], [7.398, 9.972, 10.468], [6.665, 4.502, 8.738], [3.802, 7.965, 11.326], [1.803, 2.925, 9.164], [0.81, 10.486, 6.05], [0.073, 0.226, 12.893], [8.231, 9.89, 6.184], [3.398, 0.416, 16.552], [6.706, 7.026, 12.056], [2.605, 4.013, 12.142], [1.424, 0.715, 12.152], [0.596, 0.721, 8.437], [6.64, 3.822, 12.318], [10.308, 4.139, 13.671], [3.448, 6.298, 5.576], [4.139, 8.991, 5.286], [8.156, 7.854, 11.914], [2.812, 0.4, 11.434], [6.722, 2.929, 10.88], [2.056, 1.378, 8.755], [2.873, 6.687, 11.498], [9.411, 8.358, 9.711], [6.812, 7.394, 13.761], [6.658, 6.948, 10.108], [5.173, 3.449, 12.896], [10.082, 4.611, 10.376], [3.802, 1.644, 11.739], [1.498, 8.148, 5.156], [10.365, 4.466, 8.744], [9.482, 3.072, 12.822], [6.758, 9.815, 5.526], [2.825, 8.132, 7.367], [5.807, 3.466, 9.628], [8.307, 6.558, 8.037], [2.994, 7.885, 5.759], [4.112, 8.21, 9.745], [2.75, 0.411, 9.812], [3.964, 3.258, 11.82], [8.932, 0.849, 6.576], [9.71, 9.824, 11.864], [9.318, 9.075, 5.258], [3.603, 5.219, 6.837], [0.397, 2.699, 6.828], [4.455, 2.186, 7.223], [5.073, 0.924, 6.386], [4.465, 3.951, 10.404], [0.678, 5.478, 11.199], [5.297, 2.321, 8.622], [10.45, 8.149, 7.366], [1.056, 3.74, 7.937], [5.229, 7.772, 12.025], [9.045, 8.014, 8.195], [8.076, 9.159, 7.617], [1.926, 5.716, 23.532], [1.704, 4.321, 16.039], [8.921, 5.716, 23.528], [8.876, 8.656, 18.282], [5.635, 8.523, 16.076], [3.65, 6.026, 19.431], [3.675, 7.449, 17.766], [7.141, 0.796, 19.438], [8.915, 2.907, 23.588], [1.92, 0.466, 23.538], [0.172, 1.758, 23.166], [0.176, 0.504, 21.582], [8.859, 3.362, 18.155], [8.928, 9.595, 22.068], [8.926, 0.467, 23.54], [0.172, 3.23, 21.78], [3.674, 7.006, 23.164], [8.897, 1.903, 19.647], [10.2, 7.045, 13.849], [5.423, 8.156, 23.591], [7.209, 6.052, 19.486], [5.419, 0.466, 23.524], [1.763, 8.58, 18.103], [7.181, 0.499, 21.582], [1.924, 4.344, 22.061], [8.916, 4.614, 19.884], [0.105, 7.485, 18.045], [2.003, 1.947, 19.623], [5.53, 3.506, 18.242], [5.41, 9.865, 19.945], [8.919, 4.341, 22.062], [7.159, 5.752, 21.582], [0.141, 6.068, 19.513], [3.637, 0.753, 19.525], [0.175, 2.244, 17.915], [5.416, 4.346, 22.065], [1.926, 2.908, 23.589], [5.378, 7.116, 19.675], [1.924, 8.158, 23.59], [3.22, 1.878, 17.315], [2.029, 9.832, 19.784], [5.26, 1.953, 19.517], [7.178, 8.476, 21.779], [4.105, 10.131, 17.838], [5.419, 5.714, 23.543], [8.896, 9.913, 19.949], [3.661, 0.497, 21.577], [3.621, 8.043, 14.444], [5.424, 9.588, 22.061], [5.416, 2.906, 23.589], [1.962, 7.14, 19.642], [3.674, 8.473, 21.771], [7.677, 9.74, 14.383], [3.668, 1.757, 23.158], [1.824, 3.424, 18.08], [3.67, 3.22, 21.764], [5.428, 4.593, 19.916], [7.173, 7.006, 23.166], [0.176, 8.476, 21.769], [0.178, 5.754, 21.577], [7.166, 3.226, 21.77], [0.161, 0.856, 19.467], [0.176, 7.01, 23.16], [1.925, 9.594, 22.063], [3.678, 5.75, 21.58], [5.545, 8.581, 18.227], [4.309, 0.405, 15.243], [7.166, 9.94, 18.012], [7.169, 1.76, 23.16], [8.928, 8.156, 23.592], [1.918, 4.605, 19.822], [3.744, 4.595, 17.883], [5.462, 9.242, 14.335], [8.87, 8.244, 14.328], [1.632, 7.163, 16.077], [0.105, 9.984, 18.048], [7.122, 4.704, 17.968], [7.887, 3.265, 13.13], [6.378, 8.912, 9.374], [0.287, 9.818, 14.191], [6.617, 0.773, 11.499], [5.607, 10.324, 12.862], [8.911, 7.167, 19.808], [8.827, 6.188, 15.71], [0.116, 10.326, 16.113], [10.378, 5.144, 15.564], [2.08, 9.971, 16.403], [1.986, 5.854, 13.782], [7.126, 2.22, 17.886], [0.109, 4.802, 17.93], [9.228, 3.624, 16.127], [3.234, 6.281, 15.577], [7.218, 7.434, 17.986], [1.886, 8.909, 14.738]]}, "run_times": ["melt and quench of 2 cells with the learned potential PET-MAD, 64 runs (166 atoms): 2,204 to 5,526 s each on 4 vCPUs (AMD EPYC, Intel Xeon).", "r²SCAN relaxation, 127 runs (166 atoms): 460 to 5,782 s each on 16 vCPUs (AMD EPYC, Intel Xeon).", "HSE06 single point, 4 runs (166 atoms): 668 to 1,312 s each on 16 vCPUs (AMD EPYC, Intel Xeon)."]}